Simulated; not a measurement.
{"formula": "Pb5(PO4)3Cl", "space_group": "P6_3/m", "property": "lattice thermal conductivity", "of": {"temperature_K": 300}, "method": {"name": "harmonic phonons by finite displacements in r²SCAN", "program": "Our DFT code for the forces and phonopy 4.13 for the interpolation, with our own scripts for the force constants and sums", "known_error": "In our tests of r²SCAN, 11 of 136 crystals with a measured structure had an imaginary mode, and in 7 crystals whose lowest mode was at 20i to 73i cm⁻¹, VASP's lay within 9 cm⁻¹ of it."}, "notes": ["The vibrations are calculated without spin–orbit coupling, which can shift them with such heavy atoms.", "The remaining notes are on the crystal's structure and ground state.", "The gap in r²SCAN is typically 20 to 30% too narrow, by our tests.", "With spin–orbit coupling a gap in r²SCAN is usually too narrow, so it needn't be nearer the real one than the gap without."], "caution": "Some of these results are doubtful; see the notes after them.", "values": {"conductivity_W_per_m_K": null}, "structure": {"cell": {"a": 10.041, "c": 7.312}, "sites": [["Pb", "4f", "1/3", "2/3", 0.0053], ["Pb", "6h", 0.257, 0.0108, 0.25], ["P", "6h", 0.4108, 0.3778, 0.25], ["O", "6h", 0.1417, 0.6549, 0.25], ["O", "6h", 0.5279, 0.1186, 0.25], ["O", "12i", 0.0889, 0.3612, 0.5798], ["Cl", "2b", 0, 0, 0]], "relaxed_in": "r²SCAN", "starting_structure": "a measured one from the Crystallography Open Database"}, "ground_state": {"method": "r²SCAN", "program": "our DFT code", "energy_above_hull_meV_per_atom": 0, "magnetic_order": "none"}, "notes_on_the_results": {"notes": ["No conductivity was calculated, since the Boltzmann equation needs every phonon to be real.", "There are imaginary modes at 2 of the 4 wavevectors that were calculated. The lowest calculated mode is 36i cm⁻¹ at M. It has 66% of its kinetic energy on Pb and 31% on O, and moves the atoms mostly along c. O moves furthest. So the crystal would distort at 0 K, unless zero-point motion prevents it. Heat can make such a structure stable, which harmonic phonons can't show.", "The remaining notes are on the crystal's structure and ground state.", "The ground state's band edges weren't searched for again with spin–orbit coupling, so its gap with that may be too wide."]}, "run_times": {"this_property": ["Our DFT code, r²SCAN single point, 109 runs: from 19 s (42 atoms, 48 k-points) to 1.7 min (84 atoms, 24 k-points) on 16 vCPUs (AMD EPYC), summing to 1.8 h.", "Our DFT code, r²SCAN DFPT permittivity and Born charges with their ground state (42 atoms, 36 k-points, further k-points of its own for the field's response): 35 s on 16 vCPUs (AMD EPYC).", "phonopy, phonon spectrum and thermal properties from given force constants (42 atoms): 17 s on 4 vCPUs (AMD EPYC).", "phonopy, phonon density of states from given force constants (42 atoms): 7 s on 4 vCPUs (AMD EPYC).", "Together these used 29 vCPU-hours."]}}